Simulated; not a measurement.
{"conductor": "Rh (fcc)", "boundary": "Σ5 (310)[001] symmetric tilt boundary", "disorientation_deg": 36.9, "series": ["The resistance of grain boundaries in Rh (fcc): symmetric tilt about [001]", "The resistance of grain boundaries in Rh (fcc): the misorientation of the (310) twin, on other planes through [001]", "The resistance of the Σ5 (310)[001] symmetric tilt boundary in cubic conductors"], "method": "Landauer transmission at zero bias between two semi-infinite perfect crystals, from plane-wave PAW DFT in our DFT code, in r²SCAN, PBEsol and LAK (the meta-GGA of Lebeda, Aschebrock and Kümmel), all on one structure. The junction's potential comes from a slab of 80 atoms, with about 15 Å or more of each crystal, k-points that span 38 Å or more, a Gaussian smearing of 0.1 eV and no search for lower electronic states. The program then solved that slab again with Fermi–Dirac occupations at 300 K, on k-points that it chose for an error of 1% in the resistance (160 inequivalent ones in r²SCAN, where the table of runs counts the first run's). Each crystal's potential comes from a bulk run of its own. The plane waves fade out smoothly around 450 eV in r²SCAN, 360 eV in PBEsol and 570 eV in LAK. The conductance per area, G, is averaged over the electrons' energies at 300 K, with the atoms at rest, and is summed over 485 inequivalent k-points in r²SCAN, which the program refined. With G₁ and G₂ the perfect crystals' ballistic conductances, the specific resistance is 1/G − (1/G₁ + 1/G₂)/2, a formula that takes the arriving electrons' directions to be randomised. 1 fΩ m² is 10⁻¹⁵ Ω m².", "structure_found_by": "The clean boundary is flat, ordered and at 0 K. 3,467 trials on interatomic potentials, ranked by the learned potential PET-MAD, proposed its forms. r²SCAN relaxed the best in a periodic bicrystal, whose boundaries are about 12 Å apart, and this is the lowest that ended soundly, or the simplest that ties with it. It was then set between two perfect crystals at r²SCAN's lattice, which were held at the offset of that bicrystal's grains, and r²SCAN relaxed the 18 Å between them again, in a slab with about 7 Å or more of each.", "tests": "On 15 ordered grain boundaries in 11 conductors, 25 Å of each crystal in the slab changed the resistance by at most 0.5%. Relaxing a region about 10 Å thicker around each of those boundaries changed its resistance by at most 2%. As a second code, SIESTA with TBtrans repeated 200 of our smaller ordered boundaries in PBEsol, on the same structures and by the same formula. Of those, 95 had a guest, and 183 were drawn at random. It gave no result on 2 more. Our DFT code's whole resistance differed from SIESTA's by a median 1.3%, and by at most 20%.", "lab_check": "This method missed its lab check. As a share of what measured polycrystals show for each boundary crossed, which is itself uncertain by up to twofold, the median resistance of clean coincidence boundaries was about 90% in Al, 20% in Cu and 20% in Ni. Against less certain measurements it was about 50% in Au and 80% in Mo. Aluminium's coherent twin resisted 9 times as much as in its one measurement, in each of two programs. Earlier studies by this method missed too, as real boundaries in bulk metals resisted more than the calculated ones.", "doubts": ["Some of these results are doubtful; see the notes after them."], "results": {"r²SCAN": {"specific_resistance_fOhm_m2": 0.526, "conductance_per_fOhm_m2": 1.053, "perfect_crystal's_ballistic_conductance_per_fOhm_m2": 2.36, "percent_of_channels_reflected": 55.4, "program's_estimate_of_the_k_sum's_error_in_the_conductance_percent": 0.8}, "PBEsol": {"specific_resistance_fOhm_m2": 0.545, "conductance_per_fOhm_m2": 1.031, "perfect_crystal's_ballistic_conductance_per_fOhm_m2": 2.35, "percent_of_channels_reflected": 56.1, "program's_estimate_of_the_k_sum's_error_in_the_conductance_percent": 0.8}, "LAK": {"specific_resistance_fOhm_m2": 0.504, "conductance_per_fOhm_m2": 1.082, "perfect_crystal's_ballistic_conductance_per_fOhm_m2": 2.38, "percent_of_channels_reflected": 54.6, "program's_estimate_of_the_k_sum's_error_in_the_conductance_percent": 0.8}}, "range_across_methods_as_percent_of_their_mean": 7.7, "resistivity_that_one_such_boundary_across_a_line_every_10_nm_would_add_uOhm_cm": {"r²SCAN": 5.26, "PBEsol": 5.45, "LAK": 5.04}, "copper_calculated_likewise": {"boundary": "Σ5 (310)[001] symmetric tilt boundary", "specific_resistance_fOhm_m2": {"r²SCAN": 0.153, "PBEsol": 0.152, "LAK": 0.157}, "this_boundary's_over_that": {"r²SCAN": 3.4, "PBEsol": 3.6, "LAK": 3.2}}, "the_boundary": {"about": "In r²SCAN, for the clean boundary in the periodic bicrystal. A bond joins atoms within 3.24 Å. An atom is disturbed if its neighbours lie, as a root mean square, over a tenth of the shortest bond from their places in either grain.", "lattice_constants_A": [3.801, 3.801, 3.801], "energy_J_m2": 1.458, "excess_volume_A3_per_A2": 0.35, "repeat's_area_A2": 22.8, "the_boundary's_plane_is": "a glide plane", "disturbed_atoms_per_nm2": 35.0, "net_bonds_missing_per_nm2": 26.3, "shortest_distances_A": {"bicrystal": {"Rh–Rh": 2.45}, "bulk": {"Rh–Rh": 2.69}}}, "its_electrons": {"method": "r²SCAN", "percent_reflected_at_0.15_eV_below_the_Fermi_level_at_it_and_0.15_eV_above": [56, 55, 55], "least_and_most_Bader_charge_e": {"between_the_crystals": {"Rh": [-0.04, 0.02]}, "in_the_lower_crystal": {"Rh": 0.0}}}, "structure": {"repeat_in_the_plane_A": [[3.8006, 0.0, 0.0], [0.0, 6.0093, 0.0]], "lower_crystal": {"fills_the_heights_below_A": 2.58, "vectors_A": [[-3.8006, 0.0, 0.0], [0.0, -6.0093, 0.0], [1.9003, -1.8028, 0.6009]], "atoms_A": [["Rh", 0.0, 4.507, 5.885]]}, "atoms_between_A": [["Rh", 1.9, 1.499, 2.887], ["Rh", 0.0, 5.704, 3.481], ["Rh", 1.9, 3.903, 4.084], ["Rh", 0.0, 2.094, 4.685], ["Rh", 1.9, 0.301, 5.279], ["Rh", 0.0, 4.494, 5.88], ["Rh", 1.9, 2.696, 6.501], ["Rh", 0.0, 0.893, 7.087], ["Rh", 1.9, 5.11, 7.662], ["Rh", 0.0, 3.306, 8.288], ["Rh", 1.9, 1.491, 8.915], ["Rh", 0.0, 5.702, 9.504], ["Rh", 1.9, 3.896, 10.003], ["Rh", 0.0, 2.11, 10.785], ["Rh", 1.9, 0.204, 11.185], ["Rh", 1.9, 3.209, 12.356], ["Rh", 0.0, 5.114, 12.756], ["Rh", 1.9, 0.891, 13.538], ["Rh", 0.0, 2.697, 14.037], ["Rh", 1.9, 4.496, 14.626], ["Rh", 0.0, 0.301, 15.253], ["Rh", 1.9, 2.106, 15.879], ["Rh", 0.0, 3.898, 16.454], ["Rh", 1.9, 5.7, 17.04], ["Rh", 0.0, 1.489, 17.661], ["Rh", 1.9, 3.306, 18.262], ["Rh", 0.0, 5.098, 18.856], ["Rh", 1.9, 0.898, 19.457], ["Rh", 0.0, 2.699, 20.06], ["Rh", 1.9, 4.504, 20.654]], "upper_crystal": {"fills_the_heights_above_A": 20.961, "vectors_A": [[3.8006, 0.0, 0.0], [0.0, 6.0093, 0.0], [-1.9003, 1.8028, 0.6009]], "atoms_A": [["Rh", 0.0, 1.502, 17.656]]}}, "notes_on_the_results": {"doubts": ["In the transmission's longer slab r²SCAN leaves a force of 0.13 eV/Å on a relaxed atom."]}, "run_times": ["r²SCAN relaxation between two leads, in our DFT code (54 atoms): 8 s on one H200.", "r²SCAN transmission in our DFT code (80 atoms): 143 s on one H200.", "PBEsol transmission in our DFT code (80 atoms): 93 s on one H200.", "LAK transmission in our DFT code (80 atoms): 183 s on one H200."]}